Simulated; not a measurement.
{"formula": "Ba3Bi2Te2S4", "space_group": "R-3m", "property": "band gap under pressure", "method": {"name": "r²SCAN+rVV10, from cells of slightly less and more volume with the shape and atoms relaxed, at 0 K", "program": "dft", "known_error": "In our tests of r²SCAN on nine mostly stiff crystals without moments, the gap's dE/d ln V was on average 1.0 eV from the measured one and its dE/dP 7 meV per GPa, though a soft crystal's error per GPa can be many times that."}, "notes": ["Its molecules, chains or layers are only weakly bound to one another, so the modulus, and any slope per GPa, is rough.", "The remaining notes are on the crystal's structure and ground state.", "The ground state's two gaps alone don't show whether spin–orbit coupling has inverted the bands.", "Without spin–orbit coupling, the gap in r²SCAN+rVV10 of a compound of Pb, Bi or Po can be far wider than the real one, as it is in PbTe and Bi₂Te₃.", "With spin–orbit coupling a gap in r²SCAN+rVV10 is usually too narrow, unless the bands are inverted, so it needn't be nearer the real one than the gap without."], "caution": "Some of these results are doubtful; see the notes after them.", "values": {"gap_slope_with_pressure_meV_per_GPa": null, "gap_slope_with_log_volume_eV": null, "least_direct_gap_slope_with_log_volume_eV": null, "hydrostatic_bulk_modulus_GPa": 35.7}, "structure": {"cell": {"a": 4.408, "c": 63.337}, "sites": [["Ba", "3a", 0, 0, 0], ["Ba", "6c", 0, 0, 0.2737], ["Bi", "6c", 0, 0, 0.4491], ["Te", "6c", 0, 0, 0.1907], ["S", "6c", 0, 0, 0.0885], ["S", "6c", 0, 0, 0.3631]], "relaxed_in": "r²SCAN+rVV10", "starting_structure": "a calculated one, made by putting other elements into a structure from the Materials Project or the Crystallography Open Database and relaxing it with the learned potential PET-OMat"}, "ground_state": {"method": "r²SCAN+rVV10", "program": "dft", "energy_above_hull_meV_per_atom": 29, "band_gap_eV": 0.93, "band_gap_with_spin_orbit_eV": 0.2, "magnetic_order": "none"}, "notes_on_the_results": {"notes": ["With 2% less and more volume (steps of 0.02 in ln V), and the shape and atoms relaxed, the pressure changes by +0.80 and −0.63 GPa, which is a bulk modulus of 35.7 GPa. Each 1% of volume changes a by 0.23% and c by 0.54%.", "The r²SCAN+rVV10 gap changes by −52 meV when squeezed and by +69 meV when stretched. Those make no single slope. The squeezed side alone gives a dE/d ln V of 2.58 eV and the stretched side 3.44, and neither counts as a result.", "The least direct gap changes by −52 meV when squeezed and by +69 meV when stretched. Those make no single slope. The squeezed side alone gives a dE/d ln V of 2.58 eV and the stretched side 3.44, and neither counts as a result.", "Spin–orbit coupling more than halves the gap in r²SCAN+rVV10, so these values, which leave it out, may be far off."]}, "run_times": {"this_property": ["r²SCAN+rVV10 relaxation in a fixed cell, 7 runs (11 atoms, 169 k-points): from 8 s (1 step) to 21 s (5 steps) on 16 vCPUs (AMD EPYC), summing to 1.8 min.", "r²SCAN+rVV10 single point with band energies, 3 runs (11 atoms, bands at 15 k-points): from 10 s (25 k-points) to 13 s (100 k-points) on 4 vCPUs (AMD EPYC), summing to 34 s.", "Together these used 31 vCPU-minutes."]}}